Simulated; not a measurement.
{"formula": "Cs2NaScP2", "space_group": "Ibam", "property": "lattice thermal conductivity", "of": {"temperature_K": 600}, "method": {"name": "the phonons' Boltzmann equation with three-phonon, four-phonon and isotope scattering, and wave-like tunnelling between branches, on forces from r²SCAN+rVV10", "program": "The DFT code, phono3py 4.13 and FourPhonon 1.3, with our own scripts for the force constants", "known_error": "In our test of r²SCAN near 300 K on 7 crystals with such strongly damped phonons, it was typically a factor of 1.4 from the measured value, and mostly too low."}, "notes": ["The crystal is taken as perfectly ordered, and any mixing of its elements on one kind of site, as in a solid solution, would usually lower the conductivity, and greatly if their masses differ widely.", "The conductivity is a mean over directions, for the perfect lattice as it is at 0 K, whether or not that survives to this temperature.", "The force constants were fitted to the forces in 118 randomly displaced supercells, with Born charges found by perturbation theory with r²SCAN.", "The strongest bonds set the cubic forces' share, which says little of a loosely held atom.", "The carriers' medians are weighted by the heat that each mode carries, and that of the free path needn't be the product of the other two. These medians follow whichever modes still carry the heat, so more scattering can raise them.", "The carriers' speed along a direction is only its part that way, and the figures that name no direction are of the mean.", "Branches are counted from the lowest at each wavevector.", "The phonons' mesh has 810 wavevectors, and a listed mode's share of the heat is that of all its equivalent wavevectors together. The modes nearest Γ also stand for the longer waves that the mesh misses, so their shares, and those of the lowest frequencies, depend on the mesh. The four-phonon rates are sampled at random, so the lifetime and share of a mode that is scattered mostly that way can be far off.", "Tunnelling between branches is in the conductivity, and is left out of the shares of the heat and of the medians.", "Wavevectors q are in the reciprocal axes of the conventional cell. After ≡ comes the shortest equivalent one.", "The remaining notes are on the crystal's structure and ground state.", "The gap in r²SCAN+rVV10 is typically 20 to 30% too narrow, by our tests."], "caution": "Some of these results are doubtful; see the notes after them.", "structure": {"cell": {"a": 6.864, "b": 15.968, "c": 6.73}, "sites": [["Cs", "8j", 0.2123, 0.182, 0], ["Na", "4a", 0, 0, 0.25], ["Sc", "4b", 0.5, 0, 0.25], ["P", "8j", 0.2094, 0.4147, 0]], "relaxed_in": "r²SCAN+rVV10", "starting_structure": "a guess, made by putting other elements into another crystal's structure, and relaxing or resizing it with learned potentials"}, "values": {"conductivity_W_per_m_K": 0.88, "conductivity_by_axis_W_per_m_K": {"a": 0.85, "b": 0.47, "c": 1.3}, "isotopically_pure_conductivity_W_per_m_K": 0.88, "conductivity_in_100_nm_grains_W_per_m_K": 0.78, "conductivity_by_axis_within_one_100_nm_grain_W_per_m_K": {"a": 0.75, "b": 0.4, "c": 1.2}, "frequency_below_which_heat_is_carried_in_100_nm_grains_cm-1": {"50%": 45, "90%": 174}, "percent_of_heat_by_the_lowest_three_branches_in_100_nm_grains": 50, "lattice_thermal_diffusivity_mm2_per_s": 0.66, "isochoric_heat_capacity_MJ_per_m3_K": 1.33, "heat_carriers": {"median_free_path_nm": 7.3, "median_speed_km_per_s": 1.8, "median_lifetime_ps": 5.0, "percent_of_heat_capacity_that_carries_half_the_heat": 2.1}, "heat_carriers_along_the_best_direction": {"median_speed_km_per_s": 1.6, "median_lifetime_ps": 2.6, "percent_of_heat_capacity_that_carries_half_the_heat": 2.3}, "heat_carriers_along_the_worst_direction": {"median_speed_km_per_s": 1.3, "median_lifetime_ps": 7.2, "percent_of_heat_capacity_that_carries_half_the_heat": 0.43}, "frequency_below_which_heat_is_carried_cm-1": {"50%": 40, "90%": 169}, "percent_of_heat_by_frequency_cm-1": {"0 to 25": 26, "25 to 50": 34, "50 to 75": 7, "75 to 100": 4, "100 to 125": 8, "125 to 150": 7, "150 to 175": 6, "175 to 200": 3, "200 to 225": 1, "225 to 250": 0, "over 250": 5}, "percent_of_heat_by_branch": {"1": 17, "2": 20, "3": 19, "4": 1, "5": 2, "6": 3, "7 to 36": 38}, "modes_that_carry_the_most_heat": [{"branch": 3, "at": "q = (0, 0, 1/9)", "equivalent_wavevectors": 2, "frequency_cm-1": 23, "speed_km_per_s": 3.7, "lifetime_ps": 20, "percent_of_heat": 2.2}, {"branch": 3, "at": "q = (0, 1/5, 0)", "equivalent_wavevectors": 2, "frequency_cm-1": 14, "speed_km_per_s": 3.2, "lifetime_ps": 40, "percent_of_heat": 2.2}, {"branch": 3, "at": "q = (1/9, 1/5, 1/9)", "equivalent_wavevectors": 8, "frequency_cm-1": 30, "speed_km_per_s": 3.1, "lifetime_ps": 8.3, "percent_of_heat": 1.8}, {"branch": 2, "at": "q = (1/9, 0, 0)", "equivalent_wavevectors": 2, "frequency_cm-1": 12, "speed_km_per_s": 2.1, "lifetime_ps": 50, "percent_of_heat": 1.8}, {"branch": 3, "at": "q = (0, 1/5, 1/9)", "equivalent_wavevectors": 4, "frequency_cm-1": 25, "speed_km_per_s": 3.5, "lifetime_ps": 11, "percent_of_heat": 1.7}, {"branch": 2, "at": "q = (0, 0, 1/9)", "equivalent_wavevectors": 2, "frequency_cm-1": 13, "speed_km_per_s": 2.2, "lifetime_ps": 44, "percent_of_heat": 1.7}, {"branch": 3, "at": "q = (1/9, 0, 0)", "equivalent_wavevectors": 2, "frequency_cm-1": 20, "speed_km_per_s": 3.5, "lifetime_ps": 15, "percent_of_heat": 1.5}, {"branch": 3, "at": "q = (1/9, 1/5, 0)", "equivalent_wavevectors": 4, "frequency_cm-1": 24, "speed_km_per_s": 3.3, "lifetime_ps": 10, "percent_of_heat": 1.4}], "heat_capacity_weighted_anharmonic_linewidth_percent_of_frequency": 4.6, "cubic_forces_at_classical_thermal_displacements_percent_of_harmonic": 30, "four_phonon_percent_of_heat_carrying_phonons_scattering": 20, "tunnelling_percent_of_conductivity": 16}, "ground_state": {"method": "r²SCAN+rVV10", "program": "dft", "energy_above_hull_meV_per_atom": 0, "magnetic_order": "none"}, "notes_on_the_results": {"notes": ["The conductivity would be 25% higher without four-phonon scattering, and 1% lower in the relaxation-time approximation.", "Our own correction for the longest sound waves, which phono3py's mesh samples poorly, gives 8% of the conductivity.", "The grains' walls are taken to scatter every phonon. The conductivity in grains includes 0.14 W/(m K) of tunnelling, which was calculated again with the walls' scattering added to the modes' widths. The values by axis within one grain include tunnelling.", "Tunnelling isn't calculated again for the mean values without four-phonon scattering and with one isotope of each element, but is held at 0.14 W/(m K).", "By the fitted force constants, the lowest optical mode at Γ is 47 cm⁻¹, moving the atoms mostly along a, with 100% of its kinetic energy on Cs; and the lowest mode of the waves that double the cell, at the zone-boundary point q = (0, 0, 1) ≡ (0, 1, 0), is 31 cm⁻¹, moving the atoms mostly along c, with 52% of its kinetic energy on Cs, 22% on P and 17% on Sc. Under 40 cm⁻¹ the fit can be off by tens of cm⁻¹, and can hide a weak instability. A mode can be low because its atoms are heavy, so these shares needn't show which atom is held most loosely.", "At 600 K its phonons are strongly damped. Heat then also shifts their frequencies, which is left out, and can change the value by a third or more.", "A separate calculation of its harmonic spectrum, by frozen waves, found no imaginary mode at its own wavevectors."]}, "run_times": {"this_property": ["Drawing of randomly displaced supercells: 2 s on 4 vCPUs (AMD EPYC).", "r²SCAN+rVV10 single point, 122 runs: from 5 s (36 atoms, 6 k-points) to 55 s (60 atoms, 12 k-points) on 16 vCPUs, summing to 37 min.", "r²SCAN DFPT permittivity and Born charges with their ground state (12 atoms, 48 k-points, further k-points of its own for the field's response): 19 s on 16 vCPUs (AMD EPYC).", "phono3py and FourPhonon, phonon Boltzmann transport with three-phonon scattering and randomly sampled four-phonon processes, after a fit of force constants to given forces (12 atoms, 810 three-phonon q-points): 5.1 min on 16 vCPUs (AMD EPYC).", "Together these used 11 vCPU-hours."]}}